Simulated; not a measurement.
{"formula": "C8H13NO3", "space_group": "P-1", "property": "band gap", "method": {"name": "HSE06, without phonons or spin–orbit coupling, but for the values that name the coupling", "program": "dft", "known_error": "In our tests on crystals of molecules or rare-gas atoms, HSE06's gap was 2 to 4.6 eV narrower than our G₀W₀'s and 3.8 narrower than one measured band gap, though 0.3 above one edge of absorption."}, "notes": ["HSE06's band edges were sought on its k-mesh, at points where the ground state's bands lie at or near their edges, and where its own levels pointed to a narrower gap. So a place that symmetry doesn't fix is usually taken from those bands, and is only rough.", "Coordinates of k are in the reciprocal axes of the conventional cell."], "structure": {"cell": {"a": 4.968, "b": 8.446, "c": 10.596, "alpha": 111.2, "beta": 101.44, "gamma": 93.61}, "sites": [["C", "2i", 0.0677, 0.4416, 0.3197], ["C", "2i", 0.1452, 0.3915, 0.181], ["C", "2i", 0.2954, 0.1811, 0.686], ["C", "2i", 0.3116, -0.0106, 0.6242], ["C", "2i", 0.315, 0.243, 0.8432], ["C", "2i", 0.4039, 0.9951, 0.1453], ["C", "2i", 0.4218, 0.0508, 0.302], ["C", "2i", 0.4356, 0.8095, 0.0855], ["H", "2i", 0.1018, 0.2101, 0.6349], ["H", "2i", 0.1548, 0.503, 0.1513], ["H", "2i", 0.1342, 0.9164, 0.6356], ["H", "2i", 0.1312, 0.1818, 0.8599], ["H", "2i", 0.2045, 0.5845, 0.513], ["H", "2i", 0.2118, 0.0205, 0.091], ["H", "2i", 0.2431, 0.9829, 0.3169], ["H", "2i", 0.3, 0.9468, 0.5127], ["H", "2i", 0.3538, 0.3554, 0.1933], ["H", "2i", 0.3205, 0.3817, 0.8908], ["H", "2i", 0.4082, 0.1879, 0.3471], ["H", "2i", 0.4645, 0.2525, 0.6671], ["H", "2i", 0.4217, 0.9298, 0.867], ["O", "2i", 0.0349, 0.7497, 0.9238], ["O", "2i", 0.1428, 0.6248, 0.6643], ["O", "2i", 0.2538, 0.5611, 0.4205], ["N", "2i", 0.2687, 0.689, 0.9832]], "relaxed_in": "r²SCAN+rVV10", "starting_structure": "a measured one from the Crystallography Open Database"}, "values": {"band_gap_eV": 5.53, "gap_type": "indirect", "valence_top_at": "zone-boundary point k = (0, 0.5, 0)", "conduction_bottom_at": "zone-boundary point k = (0.5, 0, −0.5)", "least_direct_gap_eV": 5.71, "least_direct_gap_at": "near k = (−0.5, 0.31, 0.36)", "band_gap_with_spin_orbit_eV": 5.53}, "ground_state": {"method": "r²SCAN+rVV10", "program": "dft", "energy_above_hull_meV_per_atom": 205, "band_gap_eV": 4.34, "magnetic_order": "none"}, "notes_on_the_results": {"notes": ["Spin–orbit coupling doesn't change the gap in r²SCAN on this structure, and so is taken not to change HSE06's.", "The remaining notes are on the crystal's structure and ground state.", "Its volume ends 6% smaller than in the measured structure from which it began. The calculation leaves out thermal and zero-point expansion."]}, "run_times": {"this_property": ["HSE06 single point with band energies (50 atoms, 16 k-points, bands at 5 k-points): 24 s on 16 vCPUs (AMD EPYC).", "r²SCAN single point, 2 runs (50 atoms): 6 s (36 k-points) and 14 s (112 k-points) on 16 vCPUs (AMD EPYC).", "r²SCAN single point with band energies, 3 runs (50 atoms, 36 k-points): from 8 s (bands at 15 k-points) to 17 s (bands at 109 k-points) on 16 vCPUs (AMD EPYC), summing to 36 s.", "r²SCAN+SOC single point with band energies (50 atoms, 36 k-points, with a search for the band edges over many further k-points): 21 s on 16 vCPUs (AMD EPYC).", "Together these used 27 vCPU-minutes.", "Of these, the runs added for a study of the band edges with spin–orbit coupling (methods run: r²SCAN, r²SCAN+SOC) used 21 vCPU-minutes.", "A calculation may also rest on runs that weren't added for it."]}}